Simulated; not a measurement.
{"formula": "CuMgVO4", "space_group": "Cmcm", "property": "point defect", "of": {"defect": "O vacancy", "site": ["O", "8g", 0.2479, 0.0231, 0.25]}, "method": {"name": "DD-RSH-CAM supercell at one k-point, with the atoms held where r²SCAN left them after a search in PBEsol, and corrected for its size", "program": "Our DFT code for the hybrid's energies, with VASP 6.6.1 for the search and the defect's orbitals, our DFT code for the band gap and the permittivities, and pydefect 0.10.1 for the correction", "known_error": "Seven anion vacancies' levels were 0.2 eV from measured ones on average. Those checks against measurement, and any on this hybrid's levels in the notes, took its energies from VASP, and weren't repeated with our DFT code's, which are used here."}, "notes": ["Only the nearest neighbours are listed, so longer bonds may be left out.", "The remaining notes are on the crystal's structure and ground state.", "r²SCAN binds monovalent Cu in oxides too weakly against divalent Cu and the metal, by about 0.1 eV for each Cu atom in our test against measurement. So it makes Cu₂O unstable against CuO and Cu, though the real one is stable.", "r²SCAN puts Cu's and Ag's filled d levels too high, so such a compound's gap is typically 0.8 to 1.5 eV too narrow, and can close."], "caution": "Some of these results are doubtful; see the notes after them.", "values": {"host_band_gap_eV": 4.08, "stable_charges": [2, 1, 0], "further_charges_may_be_stable": true, "transition_levels": [{"charges": "+2/+1", "above_valence_band_eV": 1.72, "below_conduction_band_eV": 2.36}, {"charges": "+1/0", "above_valence_band_eV": 2.55, "below_conduction_band_eV": 1.53}]}, "structure": {"cell": {"a": 5.7, "b": 8.624, "c": 6.246}, "sites": [["Cu", "4c", 0, 0.3362, 0.25], ["Mg", "4a", 0, 0, 0], ["V", "4c", 0, 0.6436, 0.25], ["O", "8f", 0, 0.2412, 0.5299], ["O", "8g", 0.2479, 0.0231, 0.25]], "relaxed_in": "r²SCAN", "starting_structure": "a calculated one from the Materials Project"}, "ground_state": {"method": "r²SCAN", "program": "our DFT code", "energy_above_hull_meV_per_atom": 19, "magnetic_order": "none"}, "notes_on_the_results": {"notes": ["Charges from +2 to 0 were calculated, in a supercell of 84 atoms whose images lie 9.6 Å apart. There, at one mean-value k-point, away from Γ, VASP relaxed eight defect structures with PBEsol, and then, with r²SCAN, the best at each charge that the defect held. A relaxation stops, often at its first step in the second functional, once it is predicted to gain under 4 meV more in the first or 8 meV in the second, and that gain is counted. One that runs out of steps may have up to 50 meV left. The size correction (after Kumagai and Oba) uses a static permittivity of 9.6 to 16.5 by axis. Of two sites it is on the one that is lowest at a charge of +2, by 1.45 eV in PBEsol. Its other charges were started only there, and on another site its levels may differ.", "VASP then ran DD-RSH-CAM on three of the defect's structures and on the perfect cell, with the atoms held. Those are the states that were stable in r²SCAN or might become so, and the hybrid hasn't tested any other charge. The valence-band top is the perfect cell's highest level, moved by r²SCAN's step from its k-point to the true top, and the gap of 4.1 eV is DD-RSH-CAM's by our DFT code. DD-RSH-CAM's share of exact exchange falls from 100% at short range to 18% at long range, which is the inverse of the crystal's electronic permittivity, and is half way between at 0.3 Å. Where a band edge is made of d levels whose shell isn't full, DD-RSH-CAM's gap can be far too wide: by 1 to 3 eV in the monoxides from MnO to NiO (Liu et al., 2020, J. Phys.: Condens. Matter 32, 015502). In our tests it is 0.7 eV too wide in TiO₂, whose shell is empty, and in LiCoO₂, whose cobalt has no moment, it is 6.5 eV where HSE06 gives 4.2. In our tests DD-RSH-CAM gives Cu₂O its measured gap, but makes those of CuCl, CuBr and CuI 0.5 to 0.8 eV too wide. Our DFT code then ran each of VASP's DD-RSH-CAM supercells again, with its own PAW files, starting from VASP's spins, and sought no other spin. The hybrid's energies and forces, the potentials for its size corrections and the perfect cell's levels are all our DFT code's. VASP's runs give only the shapes and heights of the defect's orbitals, which decide whether a state counts, and the atoms' shares of the spin.", "As the Fermi level rises through the gap, the defect's charge goes from +2 to +1, then 0. (+2/+1) lies 1.72 eV above the valence-band top and 2.36 eV below the conduction-band bottom. (+1/0) lies 2.55 eV above the valence-band top and 1.53 eV below the conduction-band bottom. No negative state was found to be stable in the gap.", "Counting from the valence-band top, the study from r²SCAN's energies, in HSE06's gap of 2.6 eV, has (+2/0) at 1.48 eV. That puts (+2/0) 1.16 eV below HSE06's conduction-band bottom.", "At a charge of +2, one V atom nearby moves 1.3 Å away from the site, and then has 3 O at 1.71 to 1.77 Å. At a charge of +1, with one unpaired electron and 66% of the atoms' spin on one V, its nearest V (at first 1.77 Å away) moves about 0.4 Å outwards, its 2 nearest Mg (at first 2.12 Å away) move about 0.2 Å outwards, and its nearest Cu (at first 2.16 Å away) moves about 0.2 Å outwards. At a charge of 0, its nearest V (at first 1.77 Å away) moves about 0.2 Å outwards, its 2 nearest Mg (at first 2.12 Å away) move about 0.1 Å outwards, and its nearest Cu (at first 2.16 Å away) moves about 0.55 Å inwards.", "At a charge of +2, DD-RSH-CAM leaves a force of 2.7 eV/Å, net of any in the perfect cell, on an atom, so that state might gain up to some tenths of an eV by relaxing.", "No run was made at a negative charge, since the search stops where PBEsol shows no level of the defect's own for more electrons, so such a state isn't ruled out."]}, "run_times": {"this_property": ["Our DFT code, r²SCAN DFPT permittivity and Born charges with their ground state (14 atoms, 128 k-points, further k-points of its own for the field's response): 15 s on 16 vCPUs (AMD EPYC).", "Our DFT code, RPA@r²SCAN dielectric matrix at one q-point with its ground state (14 atoms, 4 k-points, 640 empty bands, 150 eV screening cutoff): 10 s on 16 vCPUs (AMD EPYC).", "Our DFT code, DD-RSH-CAM single point (14 atoms, 180 k-points): 82 s on 16 vCPUs (AMD EPYC).", "Our DFT code, DD-RSH-CAM's screened stand-in single point with band energies (14 atoms, 180 k-points, bands at 3 k-points): 2.9 min on 16 vCPUs (AMD EPYC).", "Our DFT code, r²SCAN single point (14 atoms, 60 k-points): 9 s on 4 vCPUs (AMD EPYC).", "Our DFT code, HSE06 single point with band energies (14 atoms, 180 k-points, bands at 3 k-points): 1.7 min on 16 vCPUs (AMD EPYC).", "Our DFT code, r²SCAN single point with band energies (14 atoms, 180 k-points, bands at 4 k-points): 14 s on 4 vCPUs (AMD EPYC).", "Our DFT code, r²SCAN DFPT Γ-point phonons, permittivity and Born charges with their ground state (14 atoms, 128 k-points, further k-points of its own for the field's response): 36 s on 16 vCPUs (AMD EPYC).", "pydefect, finite-size charge corrections, 11 runs: 2 to 3 s each on 4 vCPUs (AMD EPYC), summing to 28 s.", "Our DFT code, DD-RSH-CAM single point of a supercell, 4 runs (1 k-point): from 9.3 min (83 atoms) to 28 min (83 atoms, spin-polarised) on 4 vCPUs (Intel Xeon), summing to 60 min.", "Its runs, timed or not, include those on the perfect crystal, and the semilocal search for the defect's structures."]}}